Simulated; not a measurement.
{"formula": "K4Ge9O20", "space_group": "I4_1/a", "property": "electric field gradients and quadrupole couplings", "method": {"name": "r²SCAN", "program": "dft", "known_error": "In our tests on 74 crystals, 83 quadrupole couplings of various elements lay typically 10% from the measured ones, and within 25% four times in five, though small ones can be far off."}, "notes": ["The gradients are for atoms at rest. Vzz is the tensor's principal value of largest size. A coupling is the size of eQVzz/h, for the isotope's tabulated quadrupole moment Q (Stone, IAEA, INDC(NDS)-0833, 2021). A site's number counts its element's sites in the structure's order.", "The remaining notes are on the crystal's structure and ground state.", "The gap in r²SCAN is typically 20 to 30% too narrow, by our tests."], "values": {"sites": {"K": {"Vzz_1e21_V_per_m2": -2.82, "asymmetry": 0.08, "Vzz_axis": "towards a neighbouring O", "isotope": "39K", "quadrupole_coupling_size_MHz": 4.11, "highest_NQR_line_MHz": 2.06}, "Ge1": {"Vzz_1e21_V_per_m2": 0.28, "asymmetry": 0.0, "isotope": "73Ge", "quadrupole_coupling_size_MHz": 1.33, "highest_NQR_line_MHz": 0.221}, "Ge2": {"Vzz_1e21_V_per_m2": -3.35, "asymmetry": 0.1, "isotope": "73Ge", "quadrupole_coupling_size_MHz": 15.9, "highest_NQR_line_MHz": 2.64}, "Ge3": {"Vzz_1e21_V_per_m2": 5.73, "asymmetry": 0.44, "isotope": "73Ge", "quadrupole_coupling_size_MHz": 27.1, "highest_NQR_line_MHz": 4.45}, "O1": {"Vzz_1e21_V_per_m2": -6.27, "asymmetry": 0.1, "isotope": "17O", "quadrupole_coupling_size_MHz": 3.88, "highest_NQR_line_MHz": 1.16}, "O2": {"Vzz_1e21_V_per_m2": 10.5, "asymmetry": 0.8, "isotope": "17O", "quadrupole_coupling_size_MHz": 6.52, "highest_NQR_line_MHz": 1.78}, "O3": {"Vzz_1e21_V_per_m2": 10.7, "asymmetry": 0.8, "isotope": "17O", "quadrupole_coupling_size_MHz": 6.63, "highest_NQR_line_MHz": 1.81}, "O4": {"Vzz_1e21_V_per_m2": 10.6, "asymmetry": 0.68, "isotope": "17O", "quadrupole_coupling_size_MHz": 6.59, "highest_NQR_line_MHz": 1.84}, "O5": {"Vzz_1e21_V_per_m2": 12.7, "asymmetry": 0.41, "isotope": "17O", "quadrupole_coupling_size_MHz": 7.84, "highest_NQR_line_MHz": 2.28}}}, "structure": {"origin_choice": 2, "cell": {"a": 15.777, "c": 7.542}, "sites": [["K", "16f", 0.0861, 0.0569, 0.1561], ["Ge", "4a", 0, 0.25, 0.125], ["Ge", "16f", 0.024, 0.342, 0.7586], ["Ge", "16f", 0.1409, 0.057, 0.683], ["O", "16f", 0.0212, 0.3283, 0.5062], ["O", "16f", 0.0284, 0.3391, 0.0013], ["O", "16f", 0.0375, 0.0571, 0.7628], ["O", "16f", 0.1272, 0.4009, 0.7513], ["O", "16f", 0.1731, 0.4539, 0.3768]], "relaxed_in": "r²SCAN", "starting_structure": "a calculated one from the Materials Project"}, "ground_state": {"method": "r²SCAN", "program": "dft", "energy_above_hull_meV_per_atom": 0, "magnetic_order": "none"}, "notes_on_the_results": {"notes": ["Among the atoms of K, Vzz lies along 4 different directions."]}, "run_times": {"this_property": ["r²SCAN single point with electric field gradients (66 atoms, 45 k-points): 20 s on 16 vCPUs (AMD EPYC)."]}}